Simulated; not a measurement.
{"formula": "Mg4In2N", "space_group": "I4_1/amd", "property": "surface energy and work function", "of": {"face": "(1 0 1)", "termination": "Mg, with MgN at 0.34 Å, Mg at 0.70 Å and In at 1.05 Å beneath it as cut"}, "method": {"name": "r²SCAN on a slab", "program": "dft", "known_error": "In our r²SCAN tests, work functions were 0.2 eV too low on average and up to 0.7 (37 faces of 16 crystals), and five elements' mean surface energies within 21% of measurement; compounds' are untested."}, "notes": ["The surface stress is rough: in our test on one face of a metal, it went from 0.8 to 1.9 N/m with the mesh and the thickness.", "The cut breaks 23.9 Mg–In (3.08 to 3.22 Å), 3.4 Mg–N (2.20 Å) and 1.7 In–In (2.96 Å) bonds per nm², for the two new faces together.", "The slab is bare and stoichiometric. A learned potential (PET-OMat) chose its cut and starting positions, from which r²SCAN relaxed it. A reconstruction may have been missed, and no other thickness was tried."], "values": {"surface_energy_J_per_m2": 0.87, "work_function_eV": 3.41, "tensile_surface_stress_averaged_over_directions_N_per_m": 1.0, "outer_atoms_move_out_from_slab_middle_A": {"Mg": -0.28}}, "structure": {"origin_choice": 2, "cell": {"a": 4.393, "c": 26.34}, "sites": [["Mg", "8e", 0, 0.25, 0.1231], ["Mg", "8e", 0, 0.25, 0.7945], ["In", "8e", 0, 0.25, 0.2875], ["N", "4a", 0, 0.75, 0.125]], "relaxed_in": "r²SCAN", "starting_structure": "a calculated one, made by putting other elements into a structure from the Materials Project or the Crystallography Open Database and relaxing it with the learned potential PET-OMat", "slab": {"atoms": 42, "thickness_A": 13.0, "surface_cell": {"a": 4.39, "b": 13.53, "gamma": 99.3}}}, "ground_state": {"method": "r²SCAN", "program": "dft", "energy_above_hull_meV_per_atom": 14, "magnetic_order": "none"}, "notes_on_the_results": {"notes": ["Another cut of this face gives 0.95 J/m²."]}, "run_times": {"this_property": ["The learned potential PET-OMat, first guess at the structure, which DFT may not use (14 atoms): 9 s on 4 vCPUs (AMD EPYC).", "The learned potential PET-OMat, screening and relaxations of candidate slabs, 4 runs (at most 112 atoms): from 45 s (1 face) to 3.6 min (13 faces) on 16 vCPUs (AMD EPYC), summing to 6.6 min.", "r²SCAN relaxation in a fixed cell, 4 runs (cell with vacuum): from 19 s (14 atoms, 81 k-points, 5 steps) to 65 s (42 atoms, 27 k-points, 4 steps) on 16 vCPUs, summing to 3.1 min.", "r²SCAN single point (42 atoms, 52 k-points, cell with vacuum): 5 s on one H100 GPU.", "r²SCAN single point, 6 runs: from 31 s (14 atoms, 169 k-points, cell with vacuum) to 3.8 min (42 atoms, 52 k-points, cell with vacuum) on 4 vCPUs, summing to 13 min.", "r²SCAN relaxation in a fixed cell (42 atoms, 27 k-points, cell with vacuum, 6 steps): 70 s on 16 vCPUs (AMD EPYC).", "r²SCAN single point (42 atoms, 52 k-points, cell with vacuum): 77 s on 16 vCPUs (AMD EPYC).", "Together these used 4.1 vCPU-hours and 5 s of an H100.", "These runs were for 5 cuts of its faces together."]}}